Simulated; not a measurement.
{"formula": "NpAmO3", "space_group": "Pnma", "property": "electric field gradients and quadrupole couplings", "method": {"name": "r²SCAN+U (U = 1 eV on Np)", "program": "dft", "known_error": "In our tests on 74 crystals, none a known magnet or with a U, 83 quadrupole couplings lay typically 10% from the measured ones, but small ones can be far off, and in four salts with nearly degenerate d orbitals Fe's Mössbauer splittings were mostly 1.6 to 3 times too large."}, "notes": ["The gradients are for atoms at rest. Vzz is the tensor's principal value of largest size. A coupling is the size of eQVzz/h, for the isotope's tabulated quadrupole moment Q (Stone, IAEA, INDC(NDS)-0833, 2021). A site's number counts its element's sites in the structure's order.", "Spin–orbit coupling is left out, which can move the gradients at and beside Np and Am. In our tests it moved some heavy elements' by next to nothing, and Bi's in Bi₂Se₃ by over half.", "The gradients are those of the magnetic state, whose order, uneven filling of the orbitals or slight distortion can give a site a gradient or an asymmetry that the structure's symmetry forbids. Where it makes a site's atoms differ, the largest is given. An NQR line leaves out the hyperfine field of that order, which would split it.", "The remaining notes are on the crystal's structure and ground state.", "Nearly all the compounds of Am from which the hull is built are copies of like elements' compounds, so a missing competing phase is likelier than usual.", "A partly filled 5f shell has several states in r²SCAN, and a calculation can end in one that is up to 0.1 eV per atom above the lowest, with another gap and another ranking of the magnetic orders. In our tests against measurement, r²SCAN bound trivalent americium too weakly, by about 0.8 eV for each Am atom, and tetravalent by 0.4. So it can make americium divalent where it really isn't.", "The ground state's moments on neptunium and americium are the spins alone, without the orbital moments that spin–orbit coupling brings. The real moments on neptunium and americium, and their order, may be quite different, or they may vanish.", "r²SCAN puts the filled 5f levels of americium too high and the empty ones too low, so the real gap may be much wider than r²SCAN's, as it was by 1.5 to 2 eV in our tests of three dioxides.", "With spin–orbit coupling a gap in r²SCAN+U is usually too narrow, so it needn't be nearer the real one than the gap without.", "r²SCAN+U can choose the wrong magnetic order, or give one to a crystal that really has none."], "caution": "Some of these results are doubtful; see the notes after them.", "values": {"sites": {"Np": {"Vzz_1e21_V_per_m2": null}, "Am": {"Vzz_1e21_V_per_m2": null}, "O1": {"Vzz_1e21_V_per_m2": 0.46, "asymmetry": 0.74, "Vzz_axis": "at 86° to its shortest bond (to Np)", "isotope": "17O", "quadrupole_coupling_size_MHz": 0.283, "highest_NQR_line_MHz": 0.078}, "O2": {"Vzz_1e21_V_per_m2": 1.81, "asymmetry": 0.15, "Vzz_axis": "at 85° to its shortest bond (to Np)", "isotope": "17O", "quadrupole_coupling_size_MHz": 1.12, "highest_NQR_line_MHz": 0.334}}}, "structure": {"cell": {"a": 6.142, "b": 8.595, "c": 5.95}, "sites": [["Np", "4a", 0, 0, 0], ["Am", "4c", 0.0511, 0.25, 0.4794], ["O", "4c", 0.4474, 0.25, 0.629], ["O", "8d", 0.1993, 0.5705, 0.6975]], "relaxed_in": "r²SCAN+U (U = 1 eV on Np)", "starting_structure": "a guess, made by putting other elements into another crystal's structure, with its cell estimated from like compounds, by learned potentials and a fit to DFT's volumes"}, "ground_state": {"method": "r²SCAN+U", "program": "dft", "energy_above_hull_meV_per_atom": 22, "magnetic_order": "ferromagnetic"}, "notes_on_the_results": {"notes": ["In 10²¹ V/m², Vzz comes out as +16.0 (asymmetry 0.54) at Np and −33.5 (asymmetry 0.82) at Am. That isn't given as a value, since the f shell may be partly filled, and this calculation can't be relied on for which of its orbitals are filled.", "By Löwdin's projections, O1's p orbital along the axis of Vzz holds 1.63 electrons, and the two across it 1.62 each on average; O2's p orbital along the axis of Vzz holds 1.62 electrons, and the two across it 1.62 each on average. These counts move charge from anions to cations, so they compare only between sites with like neighbours, and to about 0.03 electron. In our tests an imbalance of under 0.2 electron followed the gradient poorly.", "Where the asymmetry is near 1, Vzz's sign and axis say little.", "The remaining notes are on the crystal's structure and ground state.", "The electrons with a U may settle in several states, and this is the lowest that a search found in this cell."]}, "run_times": {"this_property": ["r²SCAN+U single point with electric field gradients (20 atoms, 144 k-points, spin-polarised): 2.0 min on 16 vCPUs (Intel Xeon).", "r²SCAN+U single point (20 atoms, 144 k-points, spin-polarised): 49 s on 16 vCPUs (AMD EPYC).", "Together these used 45 vCPU-minutes."]}}